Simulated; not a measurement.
{"formula": "C14H14BrNO2", "space_group": "Cc", "property": "electric field gradients and quadrupole couplings", "method": {"name": "r²SCAN+rVV10", "program": "dft", "known_error": "In our tests on 74 crystals, 83 quadrupole couplings of various elements lay typically 10% from the measured ones, and within 25% four times in five, though small ones can be far off."}, "notes": ["The gradients are for atoms at rest. Vzz is the tensor's principal value of largest size. A coupling is the size of eQVzz/h, for the isotope's tabulated quadrupole moment Q (Stone, IAEA, INDC(NDS)-0833, 2021). A site's number counts its element's sites in the structure's order.", "Our tests had no ²H, and no ¹⁴N in a molecule. Where water or a CH₃, NH₃ or NH₄ group turns, a measured coupling is an average, and can be far smaller.", "The remaining notes are on the crystal's structure and ground state.", "In a crystal of molecules, the gap in r²SCAN+rVV10 was typically 35 to 45% narrower than by G₀W₀ in our tests."], "structure": {"cell": {"a": 6.193, "b": 17.502, "c": 11.996, "beta": 104.3}, "sites": [["C", "4a", 0, 0.0039, 0], ["C", "4a", 0.0253, 0.1966, 0.9966], ["C", "4a", 0.0848, 0.1343, 0.0854], ["C", "4a", 0.1196, 0.2707, 0.8453], ["C", "4a", 0.1447, 0.371, 0.2233], ["C", "4a", 0.1621, 0.2099, 0.9222], ["C", "4a", 0.1848, 0.4743, 0.0752], ["C", "4a", 0.2569, 0.4446, 0.6001], ["C", "4a", 0.2998, 0.4193, 0.1756], ["C", "4a", 0.3006, 0.1945, 0.4158], ["C", "4a", 0.334, 0.4415, 0.0015], ["C", "4a", 0.3416, 0.256, 0.4917], ["C", "4a", 0.4188, 0.3783, 0.0928], ["C", "4a", 0.4412, 0.1806, 0.3435], ["H", "4a", 0.0236, 0.3412, 0.1561], ["H", "4a", 0.0049, 0.4682, 0.0453], ["H", "4a", 0.0988, 0.1282, 0.6236], ["H", "4a", 0.0651, 0.1551, 0.168], ["H", "4a", 0.1622, 0.1561, 0.4144], ["H", "4a", 0.2278, 0.2819, 0.7884], ["H", "4a", 0.2316, 0.3308, 0.2883], ["H", "4a", 0.2571, 0.1163, 0.0944], ["H", "4a", 0.2585, 0.4224, 0.9142], ["H", "4a", 0.2339, 0.2669, 0.549], ["H", "4a", 0.3038, 0.1728, 0.926], ["H", "4a", 0.3437, 0.3232, 0.0634], ["H", "4a", 0.417, 0.4492, 0.2451], ["H", "4a", 0.4156, 0.1314, 0.2872], ["O", "4a", 0.1565, -0.0023, 0.4557], ["O", "4a", 0.1796, 0.396, 0.6513], ["N", "4a", 0.4473, 0.4339, 0.56], ["Br", "4a", 0.4667, 0.0641, 0.8013]], "relaxed_in": "r²SCAN+rVV10", "starting_structure": "a measured one from the Crystallography Open Database"}, "values": {"sites": {"C1": {"Vzz_1e21_V_per_m2": 3.78, "asymmetry": 0.72}, "C2": {"Vzz_1e21_V_per_m2": 2.58, "asymmetry": 0.51}, "C3": {"Vzz_1e21_V_per_m2": 3.34, "asymmetry": 0.41}, "C4": {"Vzz_1e21_V_per_m2": 3.17, "asymmetry": 0.09}, "C5": {"Vzz_1e21_V_per_m2": 4.62, "asymmetry": 0.18}, "C6": {"Vzz_1e21_V_per_m2": 3.19, "asymmetry": 0.08}, "C7": {"Vzz_1e21_V_per_m2": -1.02, "asymmetry": 0.28}, "C8": {"Vzz_1e21_V_per_m2": 3.85, "asymmetry": 0.74}, "C9": {"Vzz_1e21_V_per_m2": -1.08, "asymmetry": 0.67}, "C10": {"Vzz_1e21_V_per_m2": 3.07, "asymmetry": 0.1}, "C11": {"Vzz_1e21_V_per_m2": -0.78, "asymmetry": 0.69}, "C12": {"Vzz_1e21_V_per_m2": 2.93, "asymmetry": 0.13}, "C13": {"Vzz_1e21_V_per_m2": -1.25, "asymmetry": 0.74}, "C14": {"Vzz_1e21_V_per_m2": 3.22, "asymmetry": 0.03}, "H1": {"Vzz_1e21_V_per_m2": 2.73, "asymmetry": 0.04, "isotope": "2H", "quadrupole_coupling_size_MHz": 0.189, "highest_NQR_line_MHz": 0.143}, "H2": {"Vzz_1e21_V_per_m2": 2.69, "asymmetry": 0.01, "isotope": "2H", "quadrupole_coupling_size_MHz": 0.186, "highest_NQR_line_MHz": 0.14}, "H3": {"Vzz_1e21_V_per_m2": 2.79, "asymmetry": 0.01, "isotope": "2H", "quadrupole_coupling_size_MHz": 0.193, "highest_NQR_line_MHz": 0.145}, "H4": {"Vzz_1e21_V_per_m2": 2.69, "asymmetry": 0.06, "isotope": "2H", "quadrupole_coupling_size_MHz": 0.186, "highest_NQR_line_MHz": 0.143}, "H5": {"Vzz_1e21_V_per_m2": 2.86, "asymmetry": 0.06, "isotope": "2H", "quadrupole_coupling_size_MHz": 0.198, "highest_NQR_line_MHz": 0.151}, "H6": {"Vzz_1e21_V_per_m2": 2.86, "asymmetry": 0.04, "isotope": "2H", "quadrupole_coupling_size_MHz": 0.198, "highest_NQR_line_MHz": 0.15}, "H7": {"Vzz_1e21_V_per_m2": 2.74, "asymmetry": 0.03, "isotope": "2H", "quadrupole_coupling_size_MHz": 0.19, "highest_NQR_line_MHz": 0.144}, "H8": {"Vzz_1e21_V_per_m2": 2.59, "asymmetry": 0.06, "isotope": "2H", "quadrupole_coupling_size_MHz": 0.179, "highest_NQR_line_MHz": 0.137}, "H9": {"Vzz_1e21_V_per_m2": 2.76, "asymmetry": 0.01, "isotope": "2H", "quadrupole_coupling_size_MHz": 0.19, "highest_NQR_line_MHz": 0.143}, "H10": {"Vzz_1e21_V_per_m2": 2.82, "asymmetry": 0.06, "isotope": "2H", "quadrupole_coupling_size_MHz": 0.195, "highest_NQR_line_MHz": 0.149}, "H11": {"Vzz_1e21_V_per_m2": 2.82, "asymmetry": 0.07, "isotope": "2H", "quadrupole_coupling_size_MHz": 0.195, "highest_NQR_line_MHz": 0.149}, "H12": {"Vzz_1e21_V_per_m2": 2.75, "asymmetry": 0.01, "isotope": "2H", "quadrupole_coupling_size_MHz": 0.19, "highest_NQR_line_MHz": 0.143}, "H13": {"Vzz_1e21_V_per_m2": 2.65, "asymmetry": 0.04, "isotope": "2H", "quadrupole_coupling_size_MHz": 0.183, "highest_NQR_line_MHz": 0.139}, "H14": {"Vzz_1e21_V_per_m2": 2.87, "asymmetry": 0.04, "isotope": "2H", "quadrupole_coupling_size_MHz": 0.198, "highest_NQR_line_MHz": 0.15}, "O1": {"Vzz_1e21_V_per_m2": -15.2, "asymmetry": 0.03, "isotope": "17O", "quadrupole_coupling_size_MHz": 9.4, "highest_NQR_line_MHz": 2.82}, "O2": {"Vzz_1e21_V_per_m2": -15.3, "asymmetry": 0.02, "isotope": "17O", "quadrupole_coupling_size_MHz": 9.44, "highest_NQR_line_MHz": 2.83}, "N": {"Vzz_1e21_V_per_m2": -5.77, "asymmetry": 0.27, "isotope": "14N", "quadrupole_coupling_size_MHz": 2.85, "highest_NQR_line_MHz": 2.33}, "Br": {"Vzz_1e21_V_per_m2": 70.6, "asymmetry": 0.03, "Vzz_axis": "towards a neighbouring C", "isotope": "79Br", "quadrupole_coupling_size_MHz": 527, "highest_NQR_line_MHz": 264}}}, "ground_state": {"method": "r²SCAN+rVV10", "program": "dft", "energy_above_hull_meV_per_atom": 218, "magnetic_order": "none"}, "notes_on_the_results": {"notes": ["Among the atoms of Br, Vzz lies along 2 different directions.", "By Löwdin's projections, Br's p orbital along the axis of Vzz holds 1.23 electrons, and the two across it 1.96 each on average. These counts move charge from anions to cations, so they compare only between sites with like neighbours, and to about 0.03 electron. In our tests such counts followed large changes of a gradient, but not always those of about 10%.", "The remaining notes are on the crystal's structure and ground state.", "Its volume ends 7% smaller than in the measured structure from which it began. The calculation leaves out thermal and zero-point expansion."]}, "run_times": {"this_property": ["r²SCAN+rVV10 single point with electric field gradients (64 atoms, 72 k-points): 23 s on 16 vCPUs (AMD EPYC).", "r²SCAN+rVV10 single point (64 atoms, 72 k-points): 53 s on 16 vCPUs (Intel Xeon).", "Together these used 20 vCPU-minutes."]}}